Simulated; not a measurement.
{"formula": "Ca2MgZn4Ge3", "space_group": "P-4m2", "property": "plasma frequency and Fermi velocity", "method": {"name": "r²SCAN", "program": "The DFT code and BoltzTraP2 26.3.1", "known_error": "In our tests on 28 metals, its plasma frequencies missed the measured ones by 13% in the median and were mostly too high, most of all in the magnets Fe and FeSn, at 1.7 and 2.6 times the measured."}, "notes": ["BoltzTraP2 interpolated the bands from 276 irreducible k-points. The sums over the Fermi surface are at 300 K, without spin–orbit coupling. The plasma frequency is Drude's, unscreened. All electrons are taken to have one mean free path λ, which isn't calculated. Correlations that make electrons heavier are left out."], "values": {"plasma_frequency_eV": 3.55, "rms_fermi_velocity_1e5_m_per_s": 6.96, "resistivity_times_mean_free_path_1e-16_ohm_m2": 29.6, "lowest_plasma_frequency_eV": 1.49, "highest_plasma_frequency_eV": 4.22, "resistivity_times_mean_free_path_along_best_axis_1e-16_ohm_m2": 21.6, "resistivity_times_mean_free_path_along_worst_axis_1e-16_ohm_m2": 118}, "structure": {"cell": {"a": 4.171, "c": 11.083}, "sites": [["Ca", "2g", 0, 0.5, 0.2636], ["Mg", "1a", 0, 0, 0], ["Zn", "1c", 0.5, 0.5, 0.5], ["Zn", "1d", 0, 0, 0.5], ["Zn", "2g", 0, 0.5, 0.8552], ["Ge", "1b", 0.5, 0.5, 0], ["Ge", "2g", 0, 0.5, 0.6352]], "relaxed_in": "r²SCAN", "starting_structure": "a calculated one from the Alexandria database"}, "ground_state": {"method": "r²SCAN", "program": "dft", "energy_above_hull_meV_per_atom": 54, "magnetic_order": "none"}, "notes_on_the_results": {"notes": ["The plasma frequency is 4.22 eV in the ab plane and 1.49 along c, with a root mean square of 3.55. On their own k-mesh, these sums have 0.19 states per eV and atom at the Fermi level.", "The resistivity times λ is 21.6 × 10⁻¹⁶ Ω m² in the ab plane and 118 along c, with a harmonic mean of 29.6."]}, "run_times": {"this_property": ["r²SCAN single point with band energies (10 atoms, 256 k-points, bands at 50 k-points): 26 s on 4 vCPUs (AMD EPYC).", "r²SCAN single point with band energies, 4 runs (10 atoms, 256 k-points): from 10 s (bands at 115 k-points) to 25 s (bands at 320 k-points) on 16 vCPUs (AMD EPYC), summing to 73 s.", "BoltzTraP2, band interpolation and Boltzmann transport, 3 runs (10 atoms): from 3 s (4 bands, 50 irreducible k-points) to 7 s (6 bands, 276 irreducible k-points) on 4 vCPUs (AMD EPYC), summing to 14 s.", "Together these used 22 vCPU-minutes."]}}